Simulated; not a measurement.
{"formula": "TlInICl", "space_group": "R3m", "property": "band gap", "method": {"name": "HSE06, without phonons or spin–orbit coupling, but for the values that name the coupling", "program": "dft", "known_error": "In our tests on ten halides of Tl or Pb, HSE06 without spin–orbit coupling missed the measured gap by 0.3 eV on average, either way."}, "notes": ["The change that spin–orbit coupling makes to the gap is from HSE06 made self-consistent with it.", "In our tests on five halides of Tl or Pb, HSE06's gap with the coupling was 0.4 to 1.0 eV narrower than the measured one.", "Coordinates of k are in the reciprocal axes of the conventional cell."], "values": {"band_gap_eV": 2.03, "gap_type": "indirect", "valence_top_at": "Γ", "conduction_bottom_at": "zone-boundary point k = (0.5, 0, 0.5)", "least_direct_gap_eV": 2.07, "least_direct_gap_at": "Γ", "band_gap_with_spin_orbit_eV": 1.84, "least_direct_gap_with_spin_orbit_eV": 1.9}, "structure": {"cell": {"a": 4.523, "c": 24.493}, "sites": [["Tl", "3a", 0, 0, 0], ["In", "3a", 0, 0, 0.1501], ["I", "3a", 0, 0, 0.5732], ["Cl", "3a", 0, 0, 0.7432]], "relaxed_in": "r²SCAN+rVV10", "starting_structure": "a calculated one from the Alexandria database"}, "ground_state": {"method": "r²SCAN+rVV10", "program": "dft", "energy_above_hull_meV_per_atom": 86, "band_gap_eV": 1.66, "band_gap_with_spin_orbit_eV": 1.48, "magnetic_order": "none"}, "run_times": {"this_property": ["HSE06 single point with band energies, 2 runs (4 atoms, bands at 1 k-point): 13 s (32 k-points) and 14 s (64 k-points) on 16 vCPUs (Intel Xeon).", "HSE06+SOC single point with band energies (4 atoms, 32 k-points, bands at 1 k-point): 50 s on 16 vCPUs (Intel Xeon).", "Together these used 21 vCPU-minutes."]}}